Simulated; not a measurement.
{"formula": "InGa3As4", "space_group": "P-43m", "property": "surface energy and band edges", "of": {"face": "(1 0 0)", "termination": "half a plane of Ga, with 2 As at 1.38 Å beneath it as cut"}, "method": {"name": "r²SCAN+rVV10 on a slab, with HSE06 for the band edges that are marked so", "program": "dft", "known_error": "In our tests on ten faces, ionisation energies were on average 0.4 eV off in HSE06 and 0.8 in r²SCAN, and up to 1.1 and 1.7 too low (MgO), and seven faces' affinities 0.3 and 0.4 eV off on average, and up to 0.9 and 1.2; the surface energy is untested."}, "notes": ["The cut leaves half of one plane on each side, and a face that ends in a whole plane can have very different values.", "The cut breaks 12.1 Ga–As (2.46 Å) bonds per nm², for the two new faces together.", "The slab is bare and stoichiometric. A learned potential (PET-OMat) chose its cut and starting positions, from which r²SCAN+rVV10 relaxed it, with its middle held. A reconstruction may have been missed."], "caution": "Some of these results are doubtful; see the notes after them.", "values": {"surface_energy_J_per_m2": 0.97, "ionisation_energy_eV": 4.88, "electron_affinity_eV": 4.26, "ionisation_energy_hse06_eV": 5.0, "electron_affinity_hse06_eV": 4.0, "gap_at_face_eV": 0.62, "tensile_surface_stress_averaged_over_directions_N_per_m": 0.1, "outer_atoms_move_out_from_slab_middle_A": {"Ga": -1.17}}, "structure": {"cell": {"a": 5.757}, "sites": [["In", "1a", 0, 0, 0], ["Ga", "3c", 0, 0.5, 0.5], ["As", "4e", 0.2596, 0.2596, 0.2596]], "relaxed_in": "r²SCAN+rVV10", "starting_structure": "an ordered model of a disordered alloy, made by putting other elements into a structure from the Materials Project or the Crystallography Open Database and relaxing it with the learned potential PET-OMat", "slab": {"atoms": 32, "thickness_A": 23.0, "surface_cell": {"a": 5.76, "b": 5.76, "gamma": 90.0}}}, "ground_state": {"method": "r²SCAN+rVV10", "program": "dft", "energy_above_hull_meV_per_atom": 20, "magnetic_order": "none"}, "notes_on_the_results": {"notes": ["Relaxing moves Ga atoms by up to 1.2 Å, so the values are of a face that has rearranged, and may no longer end as it was cut.", "The remaining notes are on the crystal's structure and ground state.", "At its size, the gap in r²SCAN+rVV10 is typically 20 to 40% too narrow, by our tests, and can be under half the real one."]}, "run_times": {"this_property": ["The learned potential PET-OMat, first guess at the structure, which DFT may not use (8 atoms): 10 s on 4 vCPUs (Intel Xeon).", "The learned potential PET-OMat, screening and relaxations of candidate slabs, 3 runs (at most 128 atoms): from 60 s (1 face) to 3.6 min (9 faces) on 16 vCPUs (Intel Xeon), summing to 5.7 min.", "r²SCAN+rVV10 single point, 15 runs (cell with vacuum): from 14 s (24 atoms, 25 k-points) to 3.2 min (48 atoms, 50 k-points) on 16 vCPUs, summing to 16 min.", "r²SCAN+rVV10 single point, 6 runs: from 12 s (8 atoms, 150 k-points) to 1.9 min (8 atoms, 1,300 k-points) on 4 vCPUs (AMD EPYC), summing to 3.5 min.", "r²SCAN+rVV10 relaxation in a fixed cell, 8 runs (cell with vacuum): from 18 s (24 atoms, 16 k-points, 5 steps) to 82 s (48 atoms, 8 k-points, 7 steps) on 16 vCPUs (AMD EPYC), summing to 6.2 min.", "r²SCAN+rVV10 single point with band energies, 4 runs (cell with vacuum): from 31 s (32 atoms, 25 k-points, bands at 20 k-points) to 2.5 min (48 atoms, 15 k-points, bands at 22 k-points) on 16 vCPUs (AMD EPYC), summing to 6.5 min.", "r²SCAN+rVV10 single point with band energies (8 atoms, 5×5×5 k-mesh, bands at 1 k-point): 7 s on 4 vCPUs (AMD EPYC).", "HSE06 single point with band energies (8 atoms, 5×5×5 k-mesh, bands at 1 k-point): 34 s on 16 vCPUs (AMD EPYC).", "HSE06 single point, 4 runs (cell with vacuum): from 3.9 min (24 atoms, 9 k-points) to 25 min (32 atoms, 6 k-points) on 16 vCPUs (AMD EPYC), summing to 56 min.", "Together these used 24 vCPU-hours.", "These runs were for 4 cuts of its faces together."]}}